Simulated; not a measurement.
{"formula": "Ca2CoWO6", "space_group": "P2_1/c", "property": "electronic permittivity and Born charges", "method": {"name": "HSE06 perturbation theory, with the ions held, on the structure from r²SCAN+U (U = 2.3 eV on Co and 3 eV on W), in its magnetic order", "program": "dft", "known_error": "In our tests of HSE06 on 15 magnetic insulators, beside four in which it gave no value or didn't finish, the electronic permittivity was typically 6% from the measured one, and no crystal's mean error was much over 10%, except in two compounds of Eu, whose values were 20 and 51% too high."}, "notes": ["The indices and the reflectance, at normal incidence, hold well below the gap and above the vibrations, and the polarisability is by Clausius and Mossotti's relation. A single permittivity is a mean over directions, and the single index and the reflectance follow from the mean electronic permittivity. The principal indices are listed lowest first, and the birefringence is their spread.", "Tensors have x along a and y in the plane of a and b, and a Born tensor is that of the atom at its site's listed position, with a row for each direction of the field. An element's sites are numbered in the structure's order.", "The structure's stability wasn't tested in HSE06.", "The values leave out spin–orbit coupling.", "The remaining notes are on the crystal's structure and ground state.", "In our tests on oxides, the gap in r²SCAN with a U missed measured ones by 0.5 eV on average, and was about as often too wide as too narrow.", "r²SCAN+U can choose the wrong magnetic order, or give one to a crystal that really has none."], "values": {"electronic_permittivity": 4.39, "refractive_index": 2.1, "principal_refractive_indices": [2.078, 2.1, 2.109], "birefringence": 0.031, "reflectance_below_the_gap": 0.125, "electronic_polarisability_Å3_per_formula_unit": 14.8, "electronic_permittivity_tensor": [[4.36, 0, 0.05], [0, 4.45, 0], [0.05, 0, 4.36]], "born_charges_e": [{"site": "Ca", "mean": 2.47, "tensor": [[2.51, 0.1, 0.12], [0.19, 2.47, 0.07], [-0.08, 0.2, 2.43]]}, {"site": "Co", "mean": 2.63, "tensor": [[2.5, 0.26, -0.26], [-0.16, 2.75, -0.07], [0.29, 0.04, 2.66]]}, {"site": "W", "mean": 7.57, "tensor": [[7.57, 0.37, 0.37], [-0.06, 7.61, -0.1], [-0.2, -0.08, 7.53]]}, {"site": "O1", "mean": -2.51, "tensor": [[-3.23, 1.09, -0.33], [1.17, -2.57, 0.23], [-0.3, 0.12, -1.72]]}, {"site": "O2", "mean": -2.54, "tensor": [[-2.44, -1.18, -0.33], [-1.14, -3.41, -0.5], [-0.28, -0.44, -1.76]]}, {"site": "O3", "mean": -2.52, "tensor": [[-1.87, 0, 0.48], [0.12, -1.68, 0.24], [0.61, 0.25, -4.03]]}]}, "structure": {"cell": {"a": 5.405, "b": 5.592, "c": 9.391, "beta": 124.8}, "sites": [["Ca", "4e", 0.2335, 0.0557, 0.7474], ["Co", "2a", 0, 0, 0], ["W", "2d", 0.5, 0, 0.5], ["O", "4e", 0.1678, 0.1923, 0.455], ["O", "4e", 0.2596, 0.7173, 0.4468], ["O", "4e", 0.3554, 0.0319, 0.2608]], "relaxed_in": "r²SCAN+U (U = 2.3 eV on Co and 3 eV on W)", "starting_structure": "a measured one from the Crystallography Open Database"}, "ground_state": {"method": "r²SCAN+U", "program": "dft", "energy_above_hull_meV_per_atom": 0, "magnetic_order": "antiferromagnetic"}, "run_times": {"this_property": ["HSE06 single point (40 atoms, 12 k-points, spin-polarised): 16 min on 16 vCPUs (AMD EPYC).", "HSE06 DFPT permittivity and Born charges with their ground state (40 atoms, 12 k-points, spin-polarised): 35 min on 32 vCPUs (AMD EPYC).", "Together these used 23 vCPU-hours."]}}